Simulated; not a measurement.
{"formula": "Na3SbO4", "space_group": "P2/c", "property": "band gap", "method": {"name": "HSE06, without phonons or spin–orbit coupling, but for the values that name the coupling", "program": "dft"}, "notes": ["The change that spin–orbit coupling makes to the gap is from HSE06 made self-consistent with it."], "structure": {"cell": {"a": 5.772, "b": 6.566, "c": 5.427, "beta": 109.46}, "sites": [["Na", "2e", 0, 0.1018, 0.25], ["Na", "2e", 0, 0.6249, 0.25], ["Na", "2f", 0.5, 0.8851, 0.25], ["Sb", "2f", 0.5, 0.3684, 0.25], ["O", "4g", 0.2723, 0.1667, 0.0409], ["O", "4g", 0.3036, 0.4032, 0.5009]], "relaxed_in": "r²SCAN", "starting_structure": "a measured one from the Crystallography Open Database"}, "values": {"band_gap_eV": 4.15, "gap_type": "direct", "valence_top_at": "Γ", "conduction_bottom_at": "Γ", "least_direct_gap_eV": 4.15, "band_gap_with_spin_orbit_eV": 4.16, "least_direct_gap_with_spin_orbit_eV": 4.16}, "ground_state": {"method": "r²SCAN", "program": "dft", "energy_above_hull_meV_per_atom": 0, "band_gap_eV": 3.07, "band_gap_with_spin_orbit_eV": 3.08, "magnetic_order": "none"}, "notes_on_the_results": {"on_the_method": {"known_error": "In our tests on crystals other than halides to which it gave 4 to 6 eV, HSE06 missed 14 measured band gaps by 0.4 eV on average, nearly always too narrow, and 28 edges of absorption by as much, either way."}}, "run_times": {"this_property": ["HSE06 single point with band energies (16 atoms, 36 k-points, bands at 6 k-points): 18 s on 16 vCPUs (AMD EPYC).", "HSE06 single point (16 atoms, 20 k-points): 9 s on 16 vCPUs (AMD EPYC).", "HSE06+SOC single point (16 atoms, 20 k-points): 52 s on 16 vCPUs (AMD EPYC).", "Together these used 21 vCPU-minutes."]}}